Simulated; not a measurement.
{"step": "SiN(CH3)2* → N(CH3)2* + Si*", "face": "hexagonal MoSi₂(10-11)", "about": "Part of a network of reactions for the thermal atomic layer deposition of MoSi2 on itself. The slab was cut from the crystal at rev-vdW-DF2's lattice (a = 4.612, c = 6.600 Å), and is 6.8 Å thick, with its lowest 45% of atoms held and Si outermost. In rev-vdW-DF2 it had the lowest surface energy, by only 0.7%, of 24 endings of 6 low-index faces that aren't polar, each in its smallest cell, at chemical potentials midway between those of the film's equilibria with its two neighbouring solids. In rev-vdW-DF2's tests of this slab with Cl, CO and an adatom, a finer k-mesh than the energies' moved an energy of adsorption by up to 0.02 eV (1.5%), a wider cell (where the site was the same) by 0.02 eV (1.3%), and more held layers by 0.03 eV (2.0%), where the percentages are of those energies' mean size. The solid MoSi2 of a cycle's reactions is the usual form, against which this one's static energy is +0.028 eV an atom in rev-vdW-DF2. The film is taken to be this form of the crystal, though it may grow in another, or be amorphous.", "method": "Plane-wave PAW DFT in our DFT code. rev-vdW-DF2 made the structures and vibrations, from starts that learned potentials proposed, and r²SCAN+rVV10, optB88-vdW and RPBE are single points on those structures. optB88-vdW is close kin to rev-vdW-DF2, so their agreement shows little, and RPBE has no dispersion, so it binds large fragments too weakly. A star marks what is adsorbed. Each fragment is alone in its cell on a clean face, where a film that grows is crowded and rough. Energies are electronic, with no zero-point energy unless they say so. The slab is Mo18Si42, with its lowest 27 atoms held, in a cell of 1.07 nm² by 25 Å, with a dipole correction. Its k-mesh is 2×2 shifted for structures and 3×3 for energies, which are extrapolated from a Gaussian smearing of 0.2 eV. Each energy had a search for lower electronic states. rev-vdW-DF2's also tested for a magnet, and the other methods have spin only where it found one. Wavenumbers are with the slab held still, so by the reduced mass the stretch of a bond to one of its atoms is too low, by up to about half where that atom is much the lighter. Reactants and products are each at their lowest found, and apart, from runs that aren't among those timed here. Atoms count as bonded within 1.22 times the sum of their covalent radii plus 0.1 Å, and hollows of different stacking aren't told apart.", "search": "The learned potential PET-MAD began 18 scans and 40 guesses with the bonds half made, and refined the lowest, which it also tried at 24 other places. Another learned potential climbed from 32 copies of the lowest tops. DFT tried 3 of the lowest paths, and a lower one may exist. Moves between sites and conformers are taken to be faster than the step. One calculator jumped between all these structures, which is the likely cause of any warning on its trajectory's energy.", "known_errors": ["Against 15 barriers of small molecules on Ru, Rh, Ir and NiAl, derived from measurements (three are those of functionals that match molecular beams, one of them RPBE), the mean absolute error was 0.41 eV (46% of the mean size) in rev-vdW-DF2, 0.50 (55%) in r²SCAN+rVV10, 0.35 (39%) in optB88-vdW and 0.16 (18%) in RPBE. On average rev-vdW-DF2 put the 7 from the gas 0.56 eV (77%) too low, the 5 splittings on the surface 0.29 eV (31%) too low and the 3 recombinations 0.28 eV (22%) too high. In rev-vdW-DF2, 29 differences between them of over 0.2 eV (0.87 on average) were 58% off, and 86% had the right sign. So rev-vdW-DF2 missed our pass mark (0.2 eV and 25%, with differences under 50% off and 85% right in sign). RPBE met it. Trends between faces are barely tested. No measured case had a halogen, a precursor or a large ligand, or was on Mo or a silicide.", "A random 162 steps were searched again on PET-MAD alone, about three times as hard and from another seed. In rev-vdW-DF2 its top was over 0.1 eV lower (about 14% of a typical barrier) in 24, and that much higher in 11. Only 10 of the lower ones were converged saddles that lead to the products, and those were at most 0.5 eV lower.", "As a test of the program alone, VASP made r²SCAN+rVV10 single points on the same structures for 1099 steps of smaller fragments without spin. Its barriers differed from our DFT code's by a mean 0.004 eV (0.6% of their mean size), and by at most 0.03."], "outcome": "The top is a saddle that was converged on DFT's forces, with a negative curvature along its mode. DFT relaxations from its two sides gave the structures before and after it. Those could stop at 0.05 eV/Å, so either may be a shelf and no true minimum.", "top_above_the_reactants_eV": {"rev-vdW-DF2": 0.81, "r²SCAN+rVV10": 0.89, "optB88-vdW": 0.84, "RPBE": 0.96, "range": "0.15 eV, 17% of their mean size (0.08 eV without RPBE)"}, "reaction_energy_eV": {"rev-vdW-DF2": 0.02, "r²SCAN+rVV10": -0.04, "optB88-vdW": 0.05, "RPBE": 0.21, "range": "0.25 eV, of values near zero (0.09 eV without RPBE)", "signs": "differ"}, "rates": {"about": "By transition-state theory, at kT/h over the highest in free energy of the top and the two sides, with no tunnelling, diffusion or count of equivalent paths. Where two fragments meet, a constant is per site, and is to be multiplied by both coverages. The adsorbate's atoms vibrate harmonically on a rigid slab, with imaginary modes and those under 50 cm⁻¹ raised to that, which understates the entropy of what is loosely bound.", "°C": [200, 300, 400], "forward": {"rev-vdW-DF2_zero_point_change_to_the_top_eV": -0.02, "rev-vdW-DF2_prefactor_over_the_top_at_300_°C_per_s": "1.1e+12", "log10_rate_constant_per_s": {"rev-vdW-DF2": [3.7, 5.2, 6.2], "r²SCAN+rVV10": [2.8, 4.4, 5.6], "optB88-vdW": [3.3, 4.9, 5.9], "RPBE": [2.1, 3.8, 5.0], "range": [1.6, 1.4, 1.2], "range_without_RPBE": [0.9, 0.8, 0.6]}}, "backward": {"rev-vdW-DF2_zero_point_change_to_the_top_eV": -0.02, "rev-vdW-DF2_prefactor_over_the_top_at_300_°C_per_s": "8.1e+12", "log10_rate_constant_per_s": {"rev-vdW-DF2": [4.8, 6.2, 7.3], "r²SCAN+rVV10": [3.2, 5.0, 6.2], "optB88-vdW": [4.8, 6.2, 7.3], "RPBE": [5.1, 6.5, 7.5], "range": [1.9, 1.5, 1.3], "range_without_RPBE": [1.6, 1.2, 1.1]}}}, "in_rev-vdW-DF2": {"apart": {"SiN(CH3)2*": "Si to 2 Mo and 3 Si", "N(CH3)2*": "N to 2 Si", "Si*": "Si to 1 Mo and 4 Si"}, "along_the_path": {"before": {"eV_against_the_top_on_the_structures_mesh": -0.34, "parting_N5–Si10_Å": 1.93, "bonded": "N to 1 Si; Si to 2 Mo and 4 Si"}, "top": {"eV_against_the_top_on_the_structures_mesh": 0.0, "parting_N5–Si10_Å": 2.47, "bonded": "N to 1 Si; Si to 2 Mo and 4 Si"}, "after": {"eV_against_the_top_on_the_structures_mesh": -0.52, "parting_N5–Si10_Å": 4.17, "bonded": "N to 2 Si; Si to 2 Mo and 3 Si"}}, "at_the_top": {"bonds_to_the_slab_Å": {"N5–Si(s)": [1.82], "Si10–Si(s)": [2.46, 2.81, 2.84, 2.85], "Si10–Mo(s)": [2.56, 2.71]}, "own_bonds_Å": {"C1–N5": 1.47, "N5–C6": 1.47}, "bader_charge_e": -0.5, "bader_charges_e": {"C1": 0.3, "N5": -1.36, "C6": 0.31, "Si10": 0.13}, "work_function_eV": {"clean": 5.07, "with_it": 4.18}, "d_band_centre_of_the_bonded_atoms_when_clean_eV": -0.19, "largest_move_of_a_slab_atom_Å": 0.41, "wavenumbers_cm-1": "87i 98 108 148 193 199 223 240 274 280 326 505 905 1014 1067 1114 1121 1210 1382 1405 1418 1426 1436 1445 2905 2908 2970 2973 3016 3021", "structure_Å": "C1 0.00 0.00 2.39; H2 -0.41 -0.76 1.71; H3 -0.72 0.18 3.20; H4 0.94 -0.39 2.83; N5 0.25 1.26 1.67; C6 0.76 2.28 2.61; H7 0.97 3.22 2.08; H8 0.01 2.46 3.39; H9 1.69 1.93 3.09; Si10 -1.84 1.89 0.51; Si(s) 0.90 1.30 -0.03; Mo(s) -0.89 1.25 -1.78; Mo(s) -2.25 4.02 -1.11; Si(s) -2.97 -0.04 -0.50; Si(s) 0.21 3.51 -0.61; Si(s) -4.46 2.74 -0.02"}}, "run_times": ["a search for a fragment's poses with the learned potential PET-MAD (70 atoms): 837 s on 16 vCPUs (Intel Xeon).", "a search for a step's saddles with the learned potential PET-MAD (70 atoms): 807 s on 16 vCPUs (AMD EPYC).", "rev-vdW-DF2 search for a saddle and its ends in our DFT code, with the learned potential PET-MAD choosing the steps (70 atoms): 649 s on 16 vCPUs (Intel Xeon).", "rev-vdW-DF2 relaxation of a slab in our DFT code (60 atoms): 35 s on 16 vCPUs (Intel Xeon).", "rev-vdW-DF2 single point on a slab in our DFT code, with a search for lower electronic states, 3 runs (60 to 70 atoms): 21 to 349 s each on 16 vCPUs (AMD EPYC, Intel Xeon).", "r²SCAN+rVV10 single point on a slab in our DFT code, with a search for lower electronic states, 2 runs (60 to 70 atoms): 94 to 298 s each on 16 vCPUs (Intel Xeon).", "optB88-vdW single point on a slab in our DFT code, with a search for lower electronic states, 2 runs (60 to 70 atoms): 34 to 38 s each on 16 vCPUs (AMD EPYC, Intel Xeon).", "RPBE single point on a slab in our DFT code, with a search for lower electronic states, 2 runs (60 to 70 atoms): 23 to 33 s each on 16 vCPUs (AMD EPYC, Intel Xeon).", "searches for saddles and their ends with a learned potential, and not DFT (70 atoms): 38 s on one shared H100.", "rev-vdW-DF2 force constants of an adsorbate by finite differences in our DFT code, 2 runs (70 atoms): 594 to 876 s each on 16 vCPUs (AMD EPYC, Intel Xeon)."]}